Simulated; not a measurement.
{"formula": "NbAu3", "space_group": "P4/mmm", "property": "plasma frequency and Fermi velocity", "method": {"name": "r²SCAN", "program": "The DFT code and BoltzTraP2 26.3.1", "known_error": "In our tests on 28 metals, its plasma frequencies missed the measured ones by 13% in the median and were mostly too high, most of all in the magnets Fe and FeSn, at 1.7 and 2.6 times the measured."}, "notes": ["BoltzTraP2 interpolated the bands from 654 irreducible k-points. The sums over the Fermi surface are at 300 K, without spin–orbit coupling. The plasma frequency is Drude's, unscreened. All electrons are taken to have one mean free path λ, which isn't calculated. Correlations that make electrons heavier are left out."], "values": {"plasma_frequency_eV": 6.31, "rms_fermi_velocity_1e5_m_per_s": 7.14, "resistivity_times_mean_free_path_1e-16_ohm_m2": 9.43, "lowest_plasma_frequency_eV": 4.49, "highest_plasma_frequency_eV": 7.05, "resistivity_times_mean_free_path_along_best_axis_1e-16_ohm_m2": 7.71, "resistivity_times_mean_free_path_along_worst_axis_1e-16_ohm_m2": 17.0}, "structure": {"cell": {"a": 2.913, "c": 8.245}, "sites": [["Nb", "1a", 0, 0, 0], ["Au", "1b", 0, 0, 0.5], ["Au", "2h", 0.5, 0.5, 0.2438]], "relaxed_in": "r²SCAN", "starting_structure": "a calculated one from the Alexandria database"}, "ground_state": {"method": "r²SCAN", "program": "dft", "energy_above_hull_meV_per_atom": 3, "magnetic_order": "none"}, "notes_on_the_results": {"notes": ["The plasma frequency is 7.05 eV in the ab plane and 4.49 along c, with a root mean square of 6.31. On their own k-mesh, these sums have 0.52 states per eV and atom at the Fermi level.", "The resistivity times λ is 7.71 × 10⁻¹⁶ Ω m² in the ab plane and 17.0 along c, with a harmonic mean of 9.43."]}, "run_times": {"this_property": ["r²SCAN single point with band energies, 5 runs (4 atoms, 600 k-points): from 11 s (bands at 105 k-points) to 19 s (bands at 654 k-points) on 4 vCPUs (AMD EPYC), summing to 71 s.", "BoltzTraP2, band interpolation and Boltzmann transport, 3 runs (4 atoms, 5 bands): from 13 s (105 irreducible k-points) to 15 s (654 irreducible k-points) on 4 vCPUs (AMD EPYC), summing to 43 s.", "Together these used 7.6 vCPU-minutes."]}}